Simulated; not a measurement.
{"formula": "C14H14N4", "space_group": "P-1", "property": "effective masses", "method": {"name": "r²SCAN+rVV10 without spin–orbit coupling or phonons, as the bare bands' conductivity masses, averaged over each edge's carriers at 300 K", "program": "The DFT code and BoltzTraP2 26.3.1"}, "notes": ["A carrier's mass is the harmonic mean over directions.", "The distance to the next band is the least at one k-point, among the states within 0.1 eV of the edge.", "Coordinates of k are in the reciprocal axes of the conventional cell.", "The remaining notes are on the crystal's structure and ground state.", "In a crystal of molecules, the gap in r²SCAN+rVV10 was typically 35 to 45% narrower than by G₀W₀ in our tests."], "caution": "Some of these results are doubtful; see the notes after them.", "values": {"electron_mass_mₑ": 6.0, "electron_masses_by_direction_mₑ": {"at 20° from the normal to the bc plane": 3.7, "at 10° from [011]": 5.3, "at 24° from [01−1]": 22}, "electron_density_of_states_mass_mₑ": 7.2, "effective_density_of_conduction_states_at_300_K_per_cm3": 4.9e+20, "conduction_bottom_at": "zone-boundary point k = (0.5, 0, 0)", "distance_to_the_next_conduction_band_eV": 0.02, "hole_mass_mₑ": 8.9, "hole_masses_by_direction_mₑ": {"at 17° from [110]": 6.3, "at 23° from [1−1−1]": 8.8, "at 11° from [101]": 16}, "hole_density_of_states_mass_mₑ": 9.4, "effective_density_of_valence_states_at_300_K_per_cm3": 7.3e+20, "valence_top_at": "zone-boundary point k = (0, 0, 0.5)", "distance_to_the_next_valence_band_eV": 0.0}, "structure": {"cell": {"a": 5.901, "b": 6.817, "c": 7.754, "alpha": 100.88, "beta": 98.52, "gamma": 106.15}, "sites": [["C", "2i", 0.0058, 0.2663, 0.015], ["C", "2i", 0.0373, 0.1686, 0.7086], ["C", "2i", 0.1066, 0.3618, 0.2066], ["C", "2i", 0.1488, 0.2652, 0.8869], ["C", "2i", 0.2431, 0.8258, 0.0446], ["C", "2i", 0.3375, 0.9176, 0.2262], ["C", "2i", 0.4062, 0.5461, 0.4602], ["H", "2i", -0.0248, 0.3463, 0.2943], ["H", "2i", 0.1444, 0.1609, 0.6064], ["H", "2i", 0.2547, 0.5188, 0.5296], ["H", "2i", 0.3426, 0.3392, 0.925], ["H", "2i", 0.3614, 0.8226, 0.9501], ["H", "2i", 0.4895, 0.7164, 0.4835], ["H", "2i", 0.5311, 0.9892, 0.2772], ["N", "2i", 0.2016, 0.9233, 0.349], ["N", "2i", 0.3301, 0.4573, 0.2688]], "relaxed_in": "r²SCAN+rVV10", "starting_structure": "a measured one from the Crystallography Open Database"}, "ground_state": {"method": "r²SCAN+rVV10", "program": "dft", "energy_above_hull_meV_per_atom": 230, "magnetic_order": "none"}, "notes_on_the_results": {"notes": ["HSE06 puts the valence top near k = (0.25, 0.33, −0.25), so the holes' masses may differ from these."], "on_the_method": {"known_error": "We have no test on crystals of molecules or on bands as narrow as its electrons' and holes', whose masses depend strongly on the functional, and whose real carriers often hop as small polarons."}}, "run_times": {"this_property": ["r²SCAN+rVV10 single point with band energies, 6 runs (32 atoms, 36 k-points): from 6 s (bands at 1 k-point) to 19 s (bands at 320 k-points) on 16 vCPUs (AMD EPYC), summing to 75 s.", "BoltzTraP2, band interpolation and Boltzmann transport (32 atoms, 7 bands, 564 irreducible k-points): 10 s on 4 vCPUs (AMD EPYC).", "Together these used 21 vCPU-minutes."]}}